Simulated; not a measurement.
{"formula": "Li2O2", "space_group": "C2/m", "property": "point defect", "of": {"defect": "N on O's site"}, "method": {"name": "r²SCAN supercell at one k-point, searched from several starting structures in PBEsol, corrected for its size, and set against HSE06's band edges", "program": "VASP 6.6.1, with our DFT code for the band edges and the permittivity, and pydefect 0.10.1 for the correction", "known_error": "Twenty-four acceptors' levels were 0.26 eV from measured ones on average, and mostly too deep; formation energies were 0.5 eV off for Schottky and Frenkel pairs, nearly all in halides, and a like calculation of neutral oxygen vacancies was 0.8 eV off."}, "notes": ["Charges from +1 to −1 were calculated, in a supercell of 96 atoms whose images lie 10.4 Å apart. There, at one mean-value k-point, away from Γ, VASP relaxed twelve defect structures with PBEsol, and then, with r²SCAN, the best at each charge that the defect held. A relaxation stops, often at its first step in the second functional, once it is predicted to gain under 4 meV more in the first or 8 meV in the second, and that gain is counted. One that runs out of steps may have up to 50 meV left. The size correction (after Kumagai and Oba) uses a static permittivity of 4.3 to 10.1 by axis.", "The remaining notes are on the crystal's structure and ground state.", "The gap in r²SCAN is typically 20 to 30% too narrow, by our tests."], "caution": "Some of these results are doubtful; see the notes after them.", "structure": {"cell": {"a": 5.631, "b": 3.473, "c": 3.885, "beta": 112.48}, "sites": [["Li", "4i", 0.2167, 0, 0.2509], ["O", "4i", 0.1133, 0, 0.6837]], "relaxed_in": "r²SCAN", "starting_structure": "a calculated one from the Alexandria database"}, "values": {"host_band_gap_eV": 4.9, "stable_charges": [1, 0, -1], "transition_levels": [{"charges": "+1/0", "above_valence_band_eV": 1.28, "below_conduction_band_eV": 3.62}, {"charges": "0/-1", "above_valence_band_eV": 3.66, "below_conduction_band_eV": 1.25}], "formation_energy_with_fermi_level_at_valence_band_top_eV": {"+1": 2.34, "0": 3.63, "-1": 7.28}, "formation_energy_with_fermi_level_in_mid_gap_eV": 3.63, "growth_for_these_energies": {"chemical_potentials_from_elements_at_0_K_eV": {"N": -1.98, "O": -0.07}, "in_equilibrium_with": ["solid Li₂O from the Materials Project", "solid LiNO₃ from the Materials Project"]}, "unpaired_electrons": {"+1": 0, "0": 1, "-1": 0}, "capture_of_a_carrier": {"charge_before": -1, "captures": "hole", "zero_phonon_line_eV": 3.66, "relaxation_energy_eV": 1.57, "mean_phonon_energy_meV": 85, "huang_rhys_factor": 18.5, "classical_barrier_to_nonradiative_capture_eV": 0.69, "emission_peak_if_radiative_eV": 2.09, "emission_width_at_300_K_eV": 0.89}}, "ground_state": {"method": "r²SCAN", "program": "our DFT code", "energy_above_hull_meV_per_atom": 22, "magnetic_order": "none"}, "notes_on_the_results": {"notes": ["Aligned by the mean electrostatic potential, HSE06's valence-band top lies 0.94 eV below r²SCAN's, and its conduction-band bottom 0.71 eV above r²SCAN's, whose gap is 3.25 eV with the supercell's settings. Unless it is said below, a deep level stays put while those edges move, so its depth changes by that edge's shift.", "At a charge of −1, it has 2 O at 1.46 to 1.52 Å, where O had 1 O at 1.51 Å, and one O atom has moved 1.9 Å towards the defect's site. At a charge of 0, with one unpaired electron and 56% of the atoms' spin on one N, it has 2 O at 1.33 to 1.39 Å, where O had 1 O at 1.51 Å, and lies 0.4 Å off the site, and one O atom has moved 2.1 Å towards the defect's site. At a charge of +1, it has 2 O at 1.26 to 1.29 Å, where O had 1 O at 1.51 Å, and lies 0.6 Å off the site, and one O atom has moved 2.2 Å towards the defect's site.", "By these energies the crystal can't form from O₂ at 1000 K and 1 bar (−1.10 eV for O), so the growth that needs the least of that gas is taken, whether or not it is the best.", "At a charge of −1 the defect can capture a hole from the valence-band top, which frees 3.66 eV. The atoms then move, by 2.3 amu^½ Å in mass-weighted distance, and give 1.57 eV to phonons, so the emission peaks at 2.09 eV. Of that relaxation, 0.45 eV is the correction for the cell's size, mostly for the ions' polarisation beyond it. The motion and its forces are only those within the cell. By the forces that set off that motion, the phonons' mean energy is 85 meV, and so the Huang–Rhys factor is 18. That makes the band 0.86 eV wide at half its height in the cold, and 0.89 eV at 300 K. The two states' parabolas cross 0.69 eV up, which is the classical barrier to capture without light. Any error in HSE06's gap passes into these energies. Stiff modes rule the phonons' mean energy, so the Huang–Rhys factor is a lower bound. The hole is taken from its band's edge, though by this method it first traps itself in this crystal, by 0.99 eV, which would lower the zero-phonon line by as much. In our tests in GaN, this method's emission peaks were 0.15 to 0.9 eV too low.", "By this method, the last electron at a charge of −1 is bound hardly more deeply, if at all, than one that traps itself in the perfect crystal, which gains 2.15 eV with its self-interaction avoided. So it may belong or pass to the host, and that charge may not be stable. Only the nearest neighbours are listed, so longer bonds may be left out. HSE06 often makes so wide a gap too narrow, by a few tenths of an eV or, in the widest, by over 2 eV, so levels may lie further from one edge or both than is given, and one just inside the true gap may be missed. The edges' error also passes into the formation energies of charged states, and of those with a shallow or localised carrier.", "The remaining notes are on the crystal's structure and ground state.", "The crystal lies 22 meV per atom above another structure of this formula, one from the Materials Project in space group P6_3/mmc."]}, "run_times": {"this_property": ["Our DFT code, r²SCAN single point (4 atoms, 245 k-points): 5 s on 4 vCPUs (AMD EPYC).", "Our DFT code, HSE06 single point with band energies (4 atoms, 144 k-points, bands at 2 k-points): 8 s on 16 vCPUs (AMD EPYC).", "Our DFT code, r²SCAN single point with band energies (4 atoms, 567 k-points, bands at 4 k-points): 6 s on 4 vCPUs (AMD EPYC).", "Our DFT code, r²SCAN DFPT Γ-point phonons, permittivity and Born charges with their ground state (4 atoms, 245 k-points, further k-points of its own for the field's response): 15 s on 4 vCPUs (AMD EPYC).", "pydefect, finite-size charge corrections, 12 runs: 2 to 3 s each on 4 vCPUs, summing to 29 s.", "Its runs, timed or not, include those on the perfect crystal, and any on an element, but not those behind its hull of competing phases."]}}